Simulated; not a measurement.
{"formula": "Sr5Ge3", "space_group": "I4/mcm", "property": "plasma frequency and Fermi velocity", "method": {"name": "r²SCAN", "program": "The DFT code and BoltzTraP2 26.3.1", "known_error": "In our tests on 28 metals, its plasma frequencies missed the measured ones by 13% in the median and were mostly too high, most of all in the magnets Fe and FeSn, at 1.7 and 2.6 times the measured."}, "notes": ["BoltzTraP2 interpolated the bands from 105 irreducible k-points. The sums over the Fermi surface are at 300 K, without spin–orbit coupling. The plasma frequency is Drude's, unscreened. All electrons are taken to have one mean free path λ, which isn't calculated. Correlations that make electrons heavier are left out."], "caution": "Some of these results are doubtful; see the notes after them.", "structure": {"cell": {"a": 8.159, "c": 15.805}, "sites": [["Sr", "4c", 0, 0, 0], ["Sr", "16l", 0.1797, 0.6797, 0.1393], ["Ge", "4a", 0, 0, 0.25], ["Ge", "8h", 0.387, 0.887, 0]], "relaxed_in": "r²SCAN", "starting_structure": "a measured one from the Crystallography Open Database"}, "values": {"plasma_frequency_eV": 1.12, "rms_fermi_velocity_1e5_m_per_s": 2.41, "resistivity_times_mean_free_path_1e-16_ohm_m2": 101, "lowest_plasma_frequency_eV": 0.56, "highest_plasma_frequency_eV": 1.32, "resistivity_times_mean_free_path_along_best_axis_1e-16_ohm_m2": 72.5, "resistivity_times_mean_free_path_along_worst_axis_1e-16_ohm_m2": 491}, "ground_state": {"method": "r²SCAN", "program": "dft", "energy_above_hull_meV_per_atom": 7, "magnetic_order": "none"}, "notes_on_the_results": {"notes": ["The plasma frequency is 1.32 eV in the ab plane and 0.56 along c, with a root mean square of 1.12.", "The resistivity times λ is 72.5 × 10⁻¹⁶ Ω m² in the ab plane and 491 along c, with a harmonic mean of 101.", "In this method it has few carriers, whose number rests on a slight overlap of the bands, so these figures are only rough."]}, "run_times": {"this_property": ["r²SCAN single point with band energies, 5 runs (16 atoms, 5×5×5 k-mesh): from 8 s (bands at 20 k-points) to 33 s (bands at 320 k-points) on 16 vCPUs (AMD EPYC), summing to 1.8 min.", "BoltzTraP2, band interpolation and Boltzmann transport, 3 runs (16 atoms, 6 bands): from 2 s (20 irreducible k-points) to 2 s (105 irreducible k-points) on 4 vCPUs (AMD EPYC), summing to 6 s.", "Together these used 29 vCPU-minutes."]}}